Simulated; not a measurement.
{"formula": "Y2ScHfAs4", "space_group": "P2/m", "property": "optical response and colour of a metal", "method": {"name": "r²SCAN", "program": "dft", "known_error": "In our tests on 21 metals, its reflectance near 633 nm missed the measured one by 4 percentage points in the median, but by 19 to 28 in copper, TiN and AuAl₂, and in an earlier test by 38 in VN."}, "notes": ["The spectrum is that of independent particles, without local fields or spin–orbit coupling. The free electrons' damping isn't calculated, but taken as 0.1 eV. The transitions between bands are smeared by 0.1 eV, and their lifetimes, which would smooth peaks and dips, are left out.", "A reflectance is a flat surface's at normal incidence, and the colour is that of its mirror reflection in daylight. They and ε are means over polarisations. The film is free-standing and has that mean ε, and the sunlight is AM1.5G. The sphere is far smaller than the wavelength, and a value for a range is a mean over photon energy.", "The lowest plasmon is taken as the first energy at which ε₁ rises through zero with an ε₂ under 2, or under 5 if that zero is sharp. The strongest peak of energy loss can lie far higher. Over 8 eV ε₁ often grazes zero, so the plasmon can be many eV wide, and another zero could have counted. Its energy hasn't been tested against measurement."], "structure": {"cell": {"a": 6.875, "b": 3.965, "c": 6.89, "beta": 109.37}, "sites": [["Y", "1a", 0, 0, 0], ["Y", "1e", 0.5, 0.5, 0], ["Sc", "1f", 0, 0.5, 0.5], ["Hf", "1g", 0.5, 0, 0.5], ["As", "2m", 0.2464, 0, 0.7334], ["As", "2n", 0.2573, 0.5, 0.2673]], "relaxed_in": "r²SCAN", "starting_structure": "a calculated one from the Alexandria database"}, "values": {"unscreened_plasma_energy_of_free_electrons_eV": 4.02, "least_unscreened_plasma_energy_over_polarisations_eV": 3.97, "polarisation_of_plasmon_and_onset": "none, as they are those of the mean ε", "lowest_plasmon_eV": 17.34, "interband_onset_eV": null, "reflectance_percent": {"450 nm": 41, "550 nm": 39, "633 nm": 35, "650 nm": 35}, "permittivity_at_633_nm": {"ε1": 10, "ε2": 8.8}, "interband_ε2": {"0.5 eV": 2.3, "0.75 eV": 2.0, "1 eV": 3.8, "1.25 eV": 6.1, "1.5 eV": 6.9, "2 eV": 8.8, "3 eV": 11, "5 eV": 10}, "colour_CIELAB": {"L*": 68, "a*": -2, "b*": -3, "C*": 4}, "sunlight_absorbed_by_an_opaque_piece_percent": 60, "daylight_through_a_10_nm_film_percent": 36, "width_of_hyperbolic_range_eV": 0.0, "absorption_of_a_small_sphere_in_water_um2_per_um3": {"400 to 700 nm": 12, "700 to 1350 nm": 8.1}, "mean_interband_ε2_from_800_to_2500_nm": 4.2}, "ground_state": {"method": "r²SCAN", "program": "dft", "energy_above_hull_meV_per_atom": 4, "magnetic_order": "none"}, "notes_on_the_results": {"notes": ["The free electrons' plasma energy is 4.02 eV (4.1 along b, 4.0 at 9° from c and 4.0 nearly perpendicular to the bc plane). The mean ε₁ first rises through zero at 0.99 eV, but with an ε₂ of 5.3 that is too damped to count as a plasmon. The lowest zero that is sharp, or has little loss, is the plasmon at 17.34 eV.", "Up to 8 eV, the mean ε₂ of the transitions between bands has a local peak of 13 at 2.7 eV. It is already over 1 at 0.3 eV, the lowest energy that is looked at, so no onset is given. A clear window, in which it stays under 1 just above the plasmon, is looked for only where the plasmon lies under 5 eV.", "Between 0.5 and 5 eV, a small sphere of it in water absorbs with its most prominent peak at 0.91 eV, where its cross-section for each volume is 18 μm² per μm³ and ε is −3.0 + 5.2i for the polarisation that absorbs most. By 5 eV that cross-section has risen further, to 46. The sphere's plasmon needs ε₁ near −3.5 and a small ε₂.", "From 5.43 eV to 5.58 eV, ε₁ is negative for one polarisation and positive for another. But to count as hyperbolic it has to be larger in size than ε₂ in both, and no such range is 0.05 eV wide. Within that stretch it comes nearest at 5.52 eV, where ε is −0.40 + 9.4i along b and 0.46 + 9.6i at 12° from c."]}, "run_times": {"this_property": ["r²SCAN single point with independent-particle optics (8 atoms, 336 k-points, 168-point k-mesh for the optics, 132 bands, k·p interpolation between the k-points): 2.0 min on 4 vCPUs (AMD EPYC)."]}}